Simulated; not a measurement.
{"formula": "Ti6FeAs2", "space_group": "P-62m", "property": "magnetocrystalline anisotropy and orbital moments", "method": {"name": "r²SCAN with spin–orbit coupling, in the projected form, by second variation, summed by tetrahedra, without the spins' canting", "program": "dft", "known_error": "On 20 ferromagnetic metals in our tests, given their measured structures and orders, it had the measured easy direction for 16 and the anisotropy constant within a factor of two for 10, but another order can reverse its sign. r²SCAN has no unique form for spins that can tilt. On 60 random magnets with small cells, in the DFT code but with smearing, older PAW data and coarser k-meshes, the spin–orbit part in its multicollinear form, which we trust less, differed from the projected form's by a median of 21%, and had the other sign for 6."}, "notes": ["The anisotropy is for 0 K, and includes the dipolar energy. We haven't tested the orbital moments against measurements.", "The remaining notes are on the crystal's structure and ground state.", "r²SCAN puts the magnetic metals Cr, Fe and Co too low in energy beside many of their compounds, so one that has been made can seem unstable, most of all where that element is among its competing phases.", "r²SCAN can give a metal moments that are too large, or that the real one lacks, and can choose the wrong order."], "caution": "The crystal's structure or ground state is in some doubt; see the notes after the results.", "values": {"anisotropy_constant_MJ_per_m3": 0.035, "anisotropy_energy_meV_per_magnetic_atom": 0.015, "easy_axis": "b", "hard_axis": "c", "direction_is_clear_of_the_k_point_error": true, "orbital_moments_μB": {"spins along b": {"Ti1": -0.007, "Fe": 0.012}, "spins along [210]": {"Ti1": -0.007, "Fe": 0.011}}}, "structure": {"cell": {"a": 6.968, "c": 3.323}, "sites": [["Ti", "3f", 0.4088, 0, 0], ["Ti", "3g", 0.752, 0, 0.5], ["Fe", "1a", 0, 0, 0], ["As", "2d", "1/3", "2/3", 0.5]], "relaxed_in": "r²SCAN", "starting_structure": "a calculated one from the Open Quantum Materials Database"}, "ground_state": {"method": "r²SCAN", "program": "dft", "energy_above_hull_meV_per_atom": 44, "magnetic_order": "antiferromagnetic", "kind_of_order_is_decided_in_this_method": false}, "notes_on_the_results": {"notes": ["In the calculated order, spins are parallel out to 2.85 Å, and opposed in all of the Fe–Fe pairs at 3.32 Å and in all of the Ti1–Ti1 pairs at 3.32 Å. That leaves out the Ti atoms with smaller moments. An element's sites are numbered as they come in the structure. The real crystal's pattern can be another.", "Spin–orbit coupling is added to the collinear state by second variation. In r²SCAN the spin moments within atomic spheres are Ti1 ±0.45 and ±0.35; Fe ±0.81 μB. The magnetic atoms are taken to be those of Ti1 and Fe.", "The easiest direction is b. Spins along [210] cost 0.0154 meV per magnetic atom more, and along c, the hardest, 0.0306. The barrier between the first two is K = 0.0354 MJ/m³, to within about 0.0034 from the k-points and how they are summed. The order has less symmetry than the crystal, and this is for the domain whose spins are reversed by the shortest step along [110] and kept by that along b.", "In meV per magnetic atom, the energy along [210] less that along b is made of +0.0158 from spin–orbit coupling in second variation with smearing, −0.0013 from removing the smearing and +0.0009 from the dipolar fields between the atoms (without a sample's shape). Half the change in each element's spin–orbit energy is Ti +0.0051, Fe +0.0111, As −0.0003. That splits what two elements cause together equally between them, and would add up to the first part if second order were exact.", "Orbital moments are means over a site's atoms, projected on orthogonalised (Löwdin) atomic orbitals, in second variation, and positive where parallel to the atom's spin.", "The dipolar part is summed over the spin density of the run without spin–orbit coupling. It leaves out each atom's field on itself, taking an atom to be all the points that lie nearest to it.", "In its projected form, r²SCAN sees the spin density only along the direction that is being tested, so a tilt of the spins away from that direction has no exchange field. Symmetry lets the spins cant when they lie along some of these directions. The projected form leaves out the energy of that canting, which can exceed the whole anisotropy, and reverse its sign.", "By the DFT code's own check, the state without spin–orbit coupling may be unstable. No lower one was sought, and it could have another anisotropy.", "The finest k-mesh has 1,176 points. The directions' energies are summed on it by tetrahedra, which have no smearing but converge more slowly with the k-mesh. The density, the spin and orbital moments and the elements' shares have a Gaussian smearing of 0.1 eV. The PAW data and the cutoff, of 561 eV, are the defaults of the DFT code.", "The remaining notes are on the crystal's structure and ground state.", "The magnetic order is undecided, since the lowest states are too close to rank with confidence."]}, "run_times": {"this_property": ["r²SCAN single point (18 atoms, 147 k-points, spin-polarised): 2.4 min on 8 vCPUs (Intel Xeon).", "NumPy and SciPy, dipolar sum over the spin density: 14 s on 8 vCPUs (Intel Xeon).", "r²SCAN single point with force-theorem magnetic anisotropy, continued from the converged state (18 atoms, 147 k-points, 1,176-point k-mesh for the non-self-consistent bands, spin-polarised): 13 min on 8 vCPUs (Intel Xeon).", "Together these used 2.0 vCPU-hours."]}}